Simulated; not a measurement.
{"formula": "Ga4Sb3As", "space_group": "I-42m", "property": "point defect", "of": {"defect": "interstitial H"}, "method": {"name": "r²SCAN+rVV10 supercell at one k-point, searched from several starting structures in PBEsol, corrected for its size, and set against HSE06's band edges", "program": "VASP 6.6.1, with our DFT code for the band edges and the permittivity, and pydefect 0.10.1 for the correction", "known_error": "Hydrogen's levels were 0.07 eV from measured ones on average in eight semiconductors; formation energies were 0.5 eV off for Schottky and Frenkel pairs, nearly all in halides, and a like calculation of neutral oxygen vacancies was 0.8 eV off."}, "notes": ["H₂ is taken as no richer than at 1000 K and 1 bar, and all else is at 0 K.", "Only its likeliest places were calculated, so a lower one may have been missed. Only the nearest neighbours are listed, so longer bonds may be left out.", "The remaining notes are on the crystal's structure and ground state.", "Without spin–orbit coupling, a narrow gap in r²SCAN+rVV10 of a compound of Sb, Te, Hg or Tl can be too wide as well as too narrow.", "With spin–orbit coupling a gap in r²SCAN+rVV10 is usually too narrow, so it needn't be nearer the real one than the gap without."], "caution": "Some of these results are doubtful; see the notes after them.", "structure": {"cell": {"a": 5.991, "c": 11.97}, "sites": [["Ga", "8i", 0.2371, 0.2371, 0.3794], ["Sb", "2a", 0, 0, 0], ["Sb", "4d", 0, 0.5, 0.25], ["As", "2b", 0, 0, 0.5]], "relaxed_in": "r²SCAN+rVV10", "starting_structure": "a calculated one from the Open Quantum Materials Database"}, "values": {"host_band_gap_eV": 0.87, "stable_charges": [1, -1], "transition_levels": [{"charges": "+1/-1", "above_valence_band_eV": 0.45, "below_conduction_band_eV": 0.42}], "formation_energy_with_fermi_level_at_valence_band_top_eV": {"+1": 1.61, "0": 2.34, "-1": 2.51}, "formation_energy_with_fermi_level_in_mid_gap_eV": 2.04, "growth_for_these_energies": {"favours_the_defect": "most", "chemical_potentials_from_elements_at_0_K_eV": {"H": -0.71}, "in_equilibrium_with": ["H₂ gas at 1000 K and 1 bar"]}, "capture_of_a_carrier": {"charge_before": 0, "captures": "electron", "zero_phonon_line_eV": 0.7, "relaxation_energy_eV": 1.18, "mean_phonon_energy_meV": null, "huang_rhys_factor": null, "classical_barrier_to_nonradiative_capture_eV": null, "emission_peak_if_radiative_eV": null, "emission_width_at_300_K_eV": null}}, "ground_state": {"method": "r²SCAN+rVV10", "program": "our DFT code", "energy_above_hull_meV_per_atom": 15, "magnetic_order": "none"}, "notes_on_the_results": {"notes": ["Charges from +1 to −1 were calculated, in a supercell of 48 atoms whose images lie 11.2 Å apart. There, at one mean-value k-point, away from Γ, VASP relaxed twelve defect structures with PBEsol, and then, with r²SCAN+rVV10, the best at each charge that the defect held. A relaxation stops, often at its first step in the second functional, once it is predicted to gain under 4 meV more in the first or 8 meV in the second, and that gain is counted. One that runs out of steps may have up to 50 meV left. The size correction (after Kumagai and Oba) uses a static permittivity of 14.6, from our DFT code's perturbation theory with r²SCAN. That functional gives this crystal a direct gap of only 0.52 eV, so the permittivity is a rough one, from a coarse k-mesh that avoids the points of high symmetry.", "Aligned by the mean electrostatic potential, HSE06's valence-band top lies 0.14 eV below r²SCAN+rVV10's, and its conduction-band bottom 0.23 eV above r²SCAN+rVV10's, whose gap is 0.50 eV with the supercell's settings. These values leave out spin–orbit coupling, which narrows the ground state's gap by 0.19 eV. Unless it is said below, a deep level stays put while those edges move, so its depth changes by that edge's shift.", "The level (+1/−1) takes more than one electron at once (negative U), and there the charge 0 lies 0.28 eV higher.", "At a charge of +1, it has 1 As at 1.52 Å. At a charge of −1, it has 1 Ga at 1.62 Å, and one Ga atom has moved 0.8 Å towards it.", "At a charge of 0 the defect can capture an electron from the conduction-band bottom, which frees 0.70 eV. The atoms then rearrange, by 10.8 amu^½ Å in mass-weighted distance, and give 1.18 eV to phonons, which is more than that, so it gives off no light. Of that relaxation, 0.05 eV is the correction for the cell's size, mostly for the ions' polarisation beyond it. The motion and its forces are only those within the cell. An atom moves by 1.5 Å or more, so that distance is too long if a like site lies nearer. By the forces that set off that motion, the phonons' mean energy is 35 meV, and so the Huang–Rhys factor is 34. The two states' parabolas cross 0.05 eV up, which is the classical barrier to capture without light. Any error in HSE06's gap passes into these energies. This capture is at the level (0/−1), 0.17 eV above the valence-band top and 0.70 eV below the conduction-band bottom. That isn't among the levels above, since the state at a charge of 0 misses being stable by 0.28 eV where it comes nearest. In that state, with one unpaired electron and 67% of the atoms' spin on one As and one Ga, it has 1 Ga at 1.70 Å and 1 As at 1.70 Å. One pair of parabolas doesn't describe so long a move, so the phonons' energy, the Huang–Rhys factor and the barrier can't be trusted. In our tests in GaN, this method's emission peaks were 0.15 to 0.9 eV too low."]}, "run_times": {"this_property": ["Our DFT code, r²SCAN single point, 2 runs (8 atoms): 8 s (75 k-points) and 8 s (200 k-points) on 4 vCPUs (Intel Xeon 6975P-C).", "Our DFT code, r²SCAN single point with band energies, 3 runs (8 atoms): from 7 s (147 k-points, bands at 3 k-points) to 19 s (147 k-points, bands at 70 k-points) on 4 vCPUs, summing to 34 s.", "Our DFT code, HSE06 single point with band energies (8 atoms, 75 k-points, bands at 1 k-point): 43 s on 16 vCPUs (AMD EPYC).", "Our DFT code, r²SCAN DFPT permittivity and Born charges with their ground state (8 atoms, 75 k-points): 12 min on 4 vCPUs (AMD EPYC).", "Our DFT code, r²SCAN DFPT Γ-point phonons with their ground state (8 atoms, 75 k-points): 5.8 min on 16 vCPUs (AMD EPYC).", "pydefect, finite-size charge corrections, 18 runs: 2 to 3 s each on 4 vCPUs, summing to 38 s.", "Its runs, timed or not, include those on the perfect crystal, and any on an element, but not those behind its hull of competing phases."]}}